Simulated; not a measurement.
{"formula": "Fe6Al2B", "space_group": "Fm-3m", "property": "optical response and colour of a metal", "method": {"name": "r²SCAN", "program": "dft", "known_error": "In our tests on 21 metals, its reflectance near 633 nm missed the measured one by 4 percentage points in the median, but by 19 to 28 in copper, TiN and AuAl₂, and in an earlier test by 38 in VN."}, "notes": ["The spectrum is that of independent particles, without local fields or spin–orbit coupling. The free electrons' damping isn't calculated, but taken as 0.1 eV. The transitions between bands are smeared by 0.1 eV, and their lifetimes, which would smooth peaks and dips, are left out.", "A reflectance is a flat surface's at normal incidence, and the colour is that of its mirror reflection in daylight. They and ε are means over polarisations. The film is free-standing and has that mean ε, and the sunlight is AM1.5G. The sphere is far smaller than the wavelength, and a value for a range is a mean over photon energy.", "These are the figures of the magnetic order that is given, and can change much with that order. The plasma energy and colour can be far off if the moments are false.", "The lowest plasmon is taken as the first energy at which ε₁ rises through zero with an ε₂ under 2, or under 5 if that zero is sharp. The strongest peak of energy loss can lie far higher. Over 8 eV ε₁ often grazes zero, so the plasmon can be many eV wide, and another zero could have counted. Its energy hasn't been tested against measurement.", "The remaining notes are on the crystal's structure and ground state.", "r²SCAN puts the magnetic metals Cr, Fe and Co too low in energy beside many of their compounds, so one that has been made can seem unstable, most of all where that element is among its competing phases.", "r²SCAN can give a metal moments that are too large, or that the real one lacks, and can choose the wrong order."], "structure": {"cell": {"a": 7.506}, "sites": [["Fe", "24e", 0.2645, 0, 0], ["Al", "8c", 0.25, 0.25, 0.25], ["B", "4a", 0, 0, 0]], "relaxed_in": "r²SCAN", "starting_structure": "a calculated one from the Alexandria database"}, "values": {"unscreened_plasma_energy_of_free_electrons_eV": 4.88, "lowest_plasmon_eV": 17.86, "interband_onset_eV": null, "reflectance_percent": {"450 nm": 49, "550 nm": 50, "633 nm": 57, "650 nm": 57}, "permittivity_at_633_nm": {"ε1": -4.5, "ε2": 18}, "interband_ε2": {"0.5 eV": 86, "0.75 eV": 30, "1 eV": 24, "1.25 eV": 19, "1.5 eV": 22, "2 eV": 17, "3 eV": 13, "5 eV": 5.8}, "plasmonic_quality_−ε1/ε2_at_633_nm": 0.25, "colour_CIELAB": {"L*": 77, "a*": 4, "b*": 2, "C*": 4}, "sunlight_absorbed_by_an_opaque_piece_percent": 40, "daylight_through_a_10_nm_film_percent": 29, "absorption_of_a_small_sphere_in_water_um2_per_um3": {"400 to 700 nm": 17, "700 to 1350 nm": 6.1}, "mean_interband_ε2_from_800_to_2500_nm": 29}, "ground_state": {"method": "r²SCAN", "program": "dft", "energy_above_hull_meV_per_atom": 151, "magnetic_order": "ferromagnetic"}, "notes_on_the_results": {"notes": ["The mean ε₁ first rises through zero at 5.00 eV, but with an ε₂ of 5.8 that is too damped to count as a plasmon. The lowest zero that is sharp, or has little loss, is the plasmon at 17.86 eV.", "Up to 8 eV, the mean ε₂ of the transitions between bands has a local peak of 9.2 at 6.8 eV. It is already over 1 at 0.3 eV, the lowest energy that is looked at, so no onset is given. A clear window, in which it stays under 1 just above the plasmon, is looked for only where the plasmon lies under 5 eV.", "Between 0.5 and 5 eV, a small sphere of it in water absorbs with its most prominent peak at 4.84 eV, where its cross-section for each volume is 70 μm² per μm³ and ε is −0.78 + 6.1i. The sphere's plasmon needs ε₁ near −3.5 and a small ε₂."]}, "run_times": {"this_property": ["r²SCAN single point with independent-particle optics (9 atoms, 1,024 k-points, 127 bands, k·p interpolation between the k-points, spin-polarised): 1.9 min on 4 vCPUs (AMD EPYC)."]}}